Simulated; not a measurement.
{"formula": "K2AuBi", "space_group": "Cmcm", "property": "Seebeck coefficient against doping and temperature", "of": {"carriers": "holes"}, "method": {"name": "Boltzmann equation at a constant relaxation time, on HSE06's bands with spin–orbit coupling, as our own script fitted them to its levels and r²SCAN's", "program": "The DFT code and BoltzTraP2 26.3.1", "known_error": "In our only tests with gaps over 1 eV in r²SCAN, on three oxides and TiCoSb, whose gaps reach 2.2 eV, it fell short of all 14 measured coefficients, typically by a third."}, "notes": ["BoltzTraP2 interpolated the bands from 461 k-points that symmetry leaves distinct, and misses further points near the edges by about 1 meV.", "Each mass is that of one parabolic band with as many holes and the same conductivity or Seebeck coefficient.", "The values without an axis are for grains of all orientations side by side.", "While one sign of carrier conducts, the coefficient depends on how the relaxation time changes with energy, and not on its length. The second set of values has scattering in proportion to the density of states, which in doped crystals missed measurements by more, nearly always falling short, and sometimes had the wrong sign.", "The highest power factor is sought among the dopings of 10¹⁷ to 10²¹ per cm³ that give the coefficient the carriers' own sign, and leave the Fermi level within 0.5 eV of the gap.", "Doping only moves the Fermi level in the static crystal's bands, which is crude at 10²¹ per cm³. Phonon drag and polarons are left out, and whether the crystal can be so doped or so heated isn't calculated.", "The remaining notes are on the crystal's structure and ground state.", "With spin–orbit coupling a gap in r²SCAN+rVV10 is usually too narrow, so it needn't be nearer the real one than the gap without."], "caution": "Some of these results are doubtful; see the notes after them.", "structure": {"cell": {"a": 10.576, "b": 7.872, "c": 6.583}, "sites": [["K", "8g", 0.1702, 0.3214, 0.25], ["Au", "4a", 0, 0, 0], ["Bi", "4c", 0, 0.721, 0.25]], "relaxed_in": "r²SCAN+rVV10", "starting_structure": "a calculated one from the Materials Project"}, "values": {"net_doping_per_cm3": [1e+18, 1e+19, 1e+20, 1e+21], "seebeck_coefficient_microvolt_per_K": {"300 K": [614, 416, 219, 66], "600 K": [694, 496, 299, 123], "900 K": [726, 543, 346, 158]}, "seebeck_coefficient_with_scattering_by_density_of_states_microvolt_per_K": {"300 K": [589, 391, 195, 7], "600 K": [652, 454, 256, 71], "900 K": [569, 501, 305, 121]}, "seebeck_coefficient_by_axis_microvolt_per_K": {"a": {"300 K": [636, 438, 240, 90], "600 K": [726, 528, 332, 157], "900 K": [746, 580, 383, 194]}, "b": {"300 K": [611, 413, 216, 50], "600 K": [681, 483, 286, 105], "900 K": [722, 528, 331, 143]}, "c": {"300 K": [615, 417, 221, 81], "600 K": [704, 506, 310, 135], "900 K": [727, 552, 355, 165]}}, "conductivity_over_relaxation_time_1e18_per_ohm_m_s": {"300 K": [0.041, 0.41, 3.9, 28], "600 K": [0.031, 0.31, 3.0, 24], "900 K": [0.024, 0.24, 2.4, 20]}, "conductivity_over_relaxation_time_by_axis_1e18_per_ohm_m_s": {"a": {"300 K": [0.0055, 0.055, 0.56, 5.1], "600 K": [0.0051, 0.051, 0.51, 4.8], "900 K": [0.0049, 0.047, 0.47, 4.5]}, "b": {"300 K": [0.064, 0.64, 6.2, 41], "600 K": [0.046, 0.46, 4.4, 32], "900 K": [0.034, 0.33, 3.3, 26]}, "c": {"300 K": [0.052, 0.52, 5.0, 39], "600 K": [0.041, 0.41, 4.0, 34], "900 K": [0.034, 0.34, 3.3, 29]}}, "undoped_seebeck_coefficient_microvolt_per_K": {"900 K": -325}, "undoped_seebeck_coefficient_with_scattering_by_density_of_states_microvolt_per_K": {"900 K": -678}, "undoped_seebeck_coefficient_by_axis_microvolt_per_K": {"a": {"900 K": -523}, "b": {"900 K": 154}, "c": {"900 K": -466}}, "undoped_conductivity_over_relaxation_time_1e18_per_ohm_m_s": {"900 K": 0.0049}, "undoped_conductivity_over_relaxation_time_by_axis_1e18_per_ohm_m_s": {"a": {"900 K": 0.0018}, "b": {"900 K": 0.0035}, "c": {"900 K": 0.0095}}, "undoped_carriers_of_each_sign_per_cm3": {"900 K": 5.8e+16}, "fermi_level_below_the_valence_band_top_eV": {"300 K": [-0.13, -0.07, -0.01, 0.11], "600 K": [-0.31, -0.19, -0.07, 0.08], "900 K": [-0.52, -0.34, -0.16, 0.05]}, "conductivity_mass_in_electron_masses": {"300 K": [0.69, 0.69, 0.72, 1.0], "600 K": [0.92, 0.92, 0.94, 1.2], "900 K": [1.2, 1.2, 1.2, 1.4]}, "seebeck_mass_in_electron_masses": {"300 K": [2.5, 2.5, 2.4, 2.3], "600 K": [2.4, 2.4, 2.3, 2.3], "900 K": [2.3, 2.3, 2.3, 2.2]}, "highest_power_factor_over_relaxation_time_1e10_W_per_m_K2_s": {"300 K": 20, "600 K": 39, "900 K": 50}, "doping_at_that_power_factor_per_cm3": {"300 K": 2e+20, "600 K": 5e+20, "900 K": 8e+20}, "seebeck_coefficient_at_that_power_factor_microvolt_per_K": {"300 K": 175, "600 K": 170, "900 K": 178}, "gap_of_these_bands_eV": 1.28}, "ground_state": {"method": "r²SCAN+rVV10", "program": "dft", "energy_above_hull_meV_per_atom": 0, "magnetic_order": "none"}, "notes_on_the_results": {"notes": ["The bands are r²SCAN's, corrected by a fit to HSE06's own levels at 38 k-points. Near the edges the fit misses a point that is left out of it by about 6 meV, on average.", "The bands have a gap of 1.28 eV, against a gap of 1.10 eV in r²SCAN with spin–orbit coupling.", "Within 0.3 eV of their top, the valence bands have maxima at a point near k = (0.07, 0.4, 0.38) (4 valleys) and at the zone-boundary point k = (1, 0, 0) (one valley, 0.12 eV lower). Here k is in the reciprocal axes of the conventional cell. Valleys with a barrier of under 15 meV between them count as one.", "The undoped crystal's own electrons and holes change the coefficient by 10 μV/K or more up to 10¹⁸ per cm³ at 900 K, and the second set's often at heavier doping and lower temperature too. Those values hang on the gap, and on giving electrons and holes the same relaxation time.", "The undoped values hang on the gap, and the coefficient above all on the assumption that electrons and holes have the same relaxation time. At 900 K they hold only for a perfect crystal, since a real one's defects can outnumber so few carriers. At 300 and 600 K the gap is too wide for the sums to give them.", "The remaining notes are on the crystal's structure and ground state.", "Spin–orbit coupling narrows the gap in r²SCAN+rVV10 little, if at all. In our tests on such compounds of Pb, Bi or Po, that gap was typically 20 to 30% narrower than HSE06's, which may itself be too wide."]}, "run_times": {"this_property": ["r²SCAN single point, 2 runs (8 atoms): 7 s (36 k-points) and 12 s (144 k-points) on 4 vCPUs (AMD EPYC).", "r²SCAN single point with band energies, 2 runs (8 atoms, 36 k-points): 12 s (bands at 30 k-points) and 15 s (bands at 53 k-points) on 4 vCPUs (AMD EPYC).", "r²SCAN+SOC single point with band energies, 7 runs (8 atoms, 36 k-points): from 13 s (bands at 22 k-points) to 32 s (bands at 107 k-points) on 16 vCPUs (AMD EPYC), summing to 2.7 min.", "r²SCAN+SOC single point with band energies, 2 runs (8 atoms, 36 k-points, bands at 8 k-points): 23 to 26 s each on 4 vCPUs (AMD EPYC).", "Gaussian-process model of a hybrid's correction to the bands, 3 runs: 2 s each on 4 vCPUs (AMD EPYC), summing to 6 s.", "HSE06+SOC single point with band energies, 2 runs (8 atoms, 3×3×3 k-mesh, light settings): 76 s (bands at 12 k-points) and 1.9 min (bands at 18 k-points) on 16 vCPUs (AMD EPYC).", "BoltzTraP2, band interpolation and Boltzmann transport (8 atoms, 8 bands, 461 irreducible k-points): 16 s on 4 vCPUs (AMD EPYC).", "BoltzTraP2, band interpolation and search for valleys (8 atoms, 8 bands, 461 irreducible k-points): 13 s on 4 vCPUs (AMD EPYC).", "Together these used 1.7 vCPU-hours."]}}